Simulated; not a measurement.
{"reaction": "SnH3F → SnH2 + HF", "what": "Reductive elimination of H–F from fluorotrihydridotin, in the gas", "about": "Each species is calculated as one uncharged molecule in vacuum, in its lowest form found, whatever its form in a real solid, liquid or vapour. Molecules are chosen to fill series, and some have never been made.", "series": ["Reductive elimination of H–F from MH3F, in the gas", "Reductive elimination of H–X from SnH3X, in the gas"], "method": {"program": "The DFT code, in Gaussian basis sets, with all electrons and scalar relativity (X2C).", "structures": "Shapes, conformers and spins were searched with the learned potential OrbMol-v2. The lowest few of each spin were then relaxed in PBE0-D3(BJ), which also gave the harmonic vibrations. That used x2c-TZVPPall on C and H, and the energies' basis on other atoms.", "energies": "Single points on those structures, each with a search for lower electronic states, in x2c-TZVPPall (quadruple zeta from K on) with added diffuse functions, and with no counterpoise correction. Open shells are unrestricted, and so is a singlet where that lowers it. Each species has the spin that is lowest in ωB97M-V, which is the main method. ωB97M(2) is a double hybrid.", "CCSD(T)": "On restricted Hartree–Fock orbitals, in x2c-TZVPPall, plus MP2's change on going to x2c-QZVPPall with added diffuse functions. Hf to Hg instead have cc-pwCVTZ-PP and cc-pwCVQZ-PP, with core potentials. The valence is correlated, with any shells just under it, and the rest is frozen. It isn't extrapolated to a complete basis.", "thermal_terms": "An ideal gas at 1 bar, of rigid rotors with PBE0-D3(BJ)'s unscaled harmonic vibrations. The entropy of modes under about 100 cm⁻¹ is damped by Grimme's formula. Only one conformer counts, so entropies and free energies of floppy molecules are rough. All the methods share these terms, and the spin–orbit shift.", "charges_and_bond_orders": "Intrinsic charges and spin populations come from the DFT code's own form of intrinsic atomic orbitals, and bond orders are Wiberg–Mayer indices in similar orbitals.", "spin_orbit_coupling": "Its shift is that of self-consistent two-component PBE0, in a triple-zeta basis with spin–orbit core potentials on heavy atoms. A light degenerate radical has its first-order lowering instead, and a free F, Cl or Br atom has its hydride's shift plus that lowering (an atom's from the DFT code's built-in PBE atom)."}, "check_against_measurements": "This reaction counts as unchecked, as the check had too few cases like it. On 16 measured enthalpies of reductive elimination (of H2, CH4, SiH4 or a halogen, mostly from groups 13 and 14), ωB97M-V is off by a mean of 11 kJ/mol (3.7%), and passes the marks that were set beforehand.", "check_of_the_search": "Of 139 random reactions that were searched again, with 2.5 times the effort and other random starts, 0 of 263 species and 2 of 32 saddles came out over 4 kJ/mol lower. The largest fall in a barrier was 41 kJ/mol (13%). The reaction enthalpies moved by a mean of 0.1 kJ/mol (0.04%). That leaves out 1 whose repeat hadn't ended.", "products_less_reactants": {"enthalpy_at_298_K_kJ_per_mol": {"ωB97M-V": 132.2, "PBE0-D3(BJ)": 130.5, "r²SCAN-D4": 146.1, "ωB97M(2)": 134.6, "CCSD(T)": 120.9}, "agreement": "The 5 values agree on its sign. They span 25 kJ/mol, or 19% of ωB97M-V's.", "its_parts_kJ_per_mol": {"ωB97M-V electronic energy": 134.5, "spin–orbit shift": -1.3, "PBE0-D3(BJ) zero-point energy": -7.3, "heating to 298 K": 6.4}, "PBE0-D3(BJ)_entropy_at_298_K_J_per_mol_K": 138, "ωB97M-V_Gibbs_energy_at_1_bar_kJ_per_mol": {"298 K": 91, "500 K": 63, "700 K": 35}, "D3(BJ)_dispersion's_part_of_PBE0's_value_kJ_per_mol": 2.2}, "barrier": {"path": "One step, in the reactant's spin, in which a hydrogen moves from the centre to the ligand, which leaves. No other mechanism was searched, and one may be faster.", "search": "It's the lowest found in 16 tries with the learned potential OrbMol-v2, refined in PBE0-D3(BJ). It was followed downhill to both sides in PBE0-D3(BJ) too.", "check_against_measurements": "This reaction counts as unchecked, as the check had too few cases like it. A check on 9 measured activation energies (of β-hydride elimination from alkyls of B, Al and Ga, and of the decay of SiH4, Si2H6 and GeH4) missed its marks, as only 5 gave a saddle in PBE0. With ωB97M-V added for such saddles, 9 of the same cases give one, and ωB97M-V is off by a mean of 10 kJ/mol (6.3%), and most on Si2H6, whose saddle lies under its products. Its changes between like molecules are 83% off, and too few are clear for a verdict.", "from_the_separate_reactants_to_the_saddle_without_tunnelling": {"enthalpy_at_298_K_kJ_per_mol": {"ωB97M-V": 214.0, "PBE0-D3(BJ)": 202.1, "r²SCAN-D4": 195.0, "ωB97M(2)": 217.3, "CCSD(T)": 213.2}, "agreement": "The 5 values agree on its sign. They span 22 kJ/mol, or 10% of ωB97M-V's.", "its_parts_kJ_per_mol": {"ωB97M-V electronic energy": 222.2, "spin–orbit shift": -0.5, "PBE0-D3(BJ) zero-point energy": -7.9, "heating to 298 K": 0.3}, "PBE0-D3(BJ)_entropy_at_298_K_J_per_mol_K": 12, "ωB97M-V_Gibbs_energy_at_1_bar_kJ_per_mol": {"298 K": 210, "500 K": 208, "700 K": 206}, "D3(BJ)_dispersion's_part_of_PBE0's_value_kJ_per_mol": 0.0}, "saddle_in_PBE0-D3(BJ)": {"imaginary_wavenumber_cm⁻¹": 1339, "breaking": [{"bond": "Sn–H", "length_Å": 1.778, "order": 0.71}, {"bond": "Sn–F", "length_Å": 2.17, "order": 0.49}], "forming": [{"bond": "F–H", "length_Å": 1.342, "order": 0.23}], "moving_hydrogen's_intrinsic_charge_e": 0.2, "centre's_intrinsic_charge_e": 0.66, "atoms_Å": "Sn 0.000 0.000 0.000; H 1.678 0.175 0.351; H -0.769 -1.552 -0.404; H -0.742 1.212 0.975; F -0.585 -1.896 0.880"}}, "rates": {"method": "Transition-state theory for this one path, with no tunnelling or recrossing. It's capped where the step or its reverse would outrun the collisions of hard spheres 5 Å across. It's the forward rate alone, in the high-pressure limit, so a small molecule at a reactor's pressure can be far slower, and a surface far faster. The rates aren't checked against measurements, and an error of 10 kJ/mol changes one 8-fold at 300 °C. The methods share their entropies, whose error can be tenfold too, and isn't in the spread.", "200 °C": {"log10_of_the_rate_per_s": {"ωB97M-V": -10.0, "PBE0-D3(BJ)": -8.7, "r²SCAN-D4": -7.9, "ωB97M(2)": -10.4, "CCSD(T)": -9.9}, "spread_across_methods_in_powers_of_ten": 2.5, "in_ωB97M-V": {"set_by": "the saddle", "ΔH_kJ_per_mol": 214, "log10_of_the_prefactor_of_exp(−ΔH/RT)_per_s": 13.6}}, "300 °C": {"log10_of_the_rate_per_s": {"ωB97M-V": -5.8, "PBE0-D3(BJ)": -4.7, "r²SCAN-D4": -4.1, "ωB97M(2)": -6.1, "CCSD(T)": -5.8}, "spread_across_methods_in_powers_of_ten": 2.0, "in_ωB97M-V": {"set_by": "the saddle", "ΔH_kJ_per_mol": 213, "log10_of_the_prefactor_of_exp(−ΔH/RT)_per_s": 13.6}}, "400 °C": {"log10_of_the_rate_per_s": {"ωB97M-V": -2.9, "PBE0-D3(BJ)": -1.9, "r²SCAN-D4": -1.4, "ωB97M(2)": -3.1, "CCSD(T)": -2.8}, "spread_across_methods_in_powers_of_ten": 1.7, "in_ωB97M-V": {"set_by": "the saddle", "ΔH_kJ_per_mol": 213, "log10_of_the_prefactor_of_exp(−ΔH/RT)_per_s": 13.6}}}, "species": [{"species": "SnH3F", "name": "fluorotrihydridotin", "formula": "H3FSn", "spin": "singlet", "starts_relaxed": {"by the learned potential": 16, "by DFT, until clearly higher": 3}, "in_PBE0-D3(BJ)": {"bonds_to_the_centre": [{"ligand": "H", "count": 3, "distances_Å": {"Sn–H": 1.703}, "bond_order": 0.93, "relaxed_force_constant_N_per_m": 226, "ligand's_intrinsic_charge_e": -0.15}, {"ligand": "F", "count": 1, "distances_Å": {"Sn–F": 1.928}, "bond_order": 0.59, "relaxed_force_constant_N_per_m": 359, "ligand's_intrinsic_charge_e": -0.62}], "angles_degrees": {"F–Sn–H": [105], "H–Sn–H": [114]}, "centre's_charge_e": {"intrinsic": 1.06, "Bader": 1.73}, "dipole_moment_D": 2.75, "highest_filled_level_eV": -9.4, "orbital_gap_eV": 8.45, "zero_point_energy_kJ_per_mol": 57.5, "entropy_at_298_K_J_per_mol_K": 265, "strongest_harmonic_infrared_bands_[cm⁻¹,km/mol]": [[607, 122], [696, 165], [706, 78], [1971, 180], [1972, 156]], "atoms_Å": "Sn 0.000 0.000 0.000; H 1.687 0.215 -0.078; H -0.679 -0.643 -1.423; H -0.839 1.347 0.617; F -0.253 -1.378 1.325"}}, {"species": "SnH2", "name": "tin dihydride", "formula": "H2Sn", "spin": "singlet", "spins_tried": ["singlet", "triplet"], "starts_relaxed": {"by the learned potential": 18, "by DFT, until clearly higher": 6}, "in_PBE0-D3(BJ)": {"bonds_to_the_centre": [{"ligand": "H", "count": 2, "distances_Å": {"Sn–H": 1.774}, "bond_order": 0.97, "relaxed_force_constant_N_per_m": 176, "ligand's_intrinsic_charge_e": -0.16}], "angles_degrees": {"H–Sn–H": [91]}, "centre's_charge_e": {"intrinsic": 0.32, "Bader": 0.84}, "dipole_moment_D": 0.67, "highest_filled_level_eV": -6.62, "orbital_gap_eV": 3.63, "zero_point_energy_kJ_per_mol": 25.4, "entropy_at_298_K_J_per_mol_K": 230, "strongest_harmonic_infrared_bands_[cm⁻¹,km/mol]": [[786, 76], [1730, 846]], "atoms_Å": "Sn 0.000 0.000 0.000; H 1.169 0.105 -1.330; H 1.075 -1.102 0.882"}}, {"species": "HF", "name": "hydrogen fluoride", "formula": "HF", "smiles": "F", "spin": "singlet"}], "run_times": ["search over shapes, conformers and spins, with the learned potential OrbMol-v2, 3 runs (2 to 5 atoms): 10 to 34 s each on 4 vCPUs (AMD EPYC).", "PBE0-D3(BJ) relaxations and vibrations, in the DFT code, 3 runs (2 to 5 atoms): 4 to 81 s each on 4 vCPUs (AMD EPYC).", "single points in four functionals, with PBE0's charges and bond orders, in the DFT code, 4 runs (2 to 5 atoms): 9 to 41 s each on 4 vCPUs (AMD EPYC).", "PBE0 single points without and with spin–orbit coupling, in the DFT code, 4 runs (2 to 5 atoms): 3 to 7 s each on 4 vCPUs (AMD EPYC).", "CCSD(T) in a triple-zeta basis, and MP2 in a quadruple-zeta one, in the DFT code, 2 runs (5 atoms): 11 to 17 s each on 8 vCPUs (AMD EPYC).", "CCSD(T) in a triple-zeta basis, and MP2 in a quadruple-zeta one, in the DFT code, 2 runs (2 to 3 atoms): 3 to 6 s each on 4 vCPUs (AMD EPYC).", "search for the saddle point, with the learned potential OrbMol-v2 (5 atoms): 53 s on 4 vCPUs (AMD EPYC).", "PBE0-D3(BJ) saddle search and vibrations, in the DFT code (5 atoms): 98 s on 4 vCPUs (AMD EPYC)."]}